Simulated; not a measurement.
{"step": "CHCO* → CH* + CO*", "face": "Ru(0001)", "about": "Part of a network of reactions for the thermal atomic layer deposition of Ru on itself. The slab was cut from the crystal at rev-vdW-DF2's lattice (a = 2.711, c = 4.276 Å), and is 6.4 Å thick, with its lowest 50% of atoms held. In rev-vdW-DF2's tests of this slab with Cl, CO and an adatom, a finer k-mesh than the energies' moved an energy of adsorption by up to 0.01 eV (0.5%), a wider cell (where the site was the same) by 0.01 eV (0.6%), and more held layers by 0.07 eV (3.3%), where the percentages are of those energies' mean size.", "method": "Plane-wave PAW DFT in our DFT code. rev-vdW-DF2 made the structures and vibrations, from starts that learned potentials proposed, and r²SCAN+rVV10, optB88-vdW and RPBE are single points on those structures. optB88-vdW is close kin to rev-vdW-DF2, so their agreement shows little, and RPBE has no dispersion, so it binds large fragments too weakly. A star marks what is adsorbed. Each fragment is alone in its cell on a clean face, where a film that grows is crowded and rough. Energies are electronic, with no zero-point energy unless they say so. The slab is Ru64, with its lowest 32 atoms held, in a cell of 1.02 nm² by 22.5 Å, with a dipole correction. Its k-mesh is 2×2 shifted for structures and 3×3 shifted for energies, which are extrapolated from a Gaussian smearing of 0.2 eV. Each energy had a search for lower electronic states. rev-vdW-DF2's also tested for a magnet, and the other methods have spin only where it found one. Wavenumbers are with the slab held still, so by the reduced mass the stretch of a bond to one of its atoms is too low, by up to about half where that atom is much the lighter. Reactants and products are each at their lowest found, and apart, from runs that aren't among those timed here. Atoms count as bonded within 1.22 times the sum of their covalent radii plus 0.1 Å, and hollows of different stacking aren't told apart.", "search": "The learned potential PET-MAD began 18 scans and 40 guesses with the bonds half made, and refined the lowest, which it also tried at 24 other places. Another learned potential climbed from 32 copies of the lowest tops. DFT tried 3 of the lowest paths, and a lower one may exist. Moves between sites and conformers are taken to be faster than the step. One calculator jumped between all these structures, which is the likely cause of any warning on its trajectory's energy.", "known_errors": ["Against 15 barriers of small molecules on Ru, Rh, Ir and NiAl, derived from measurements (three are those of functionals that match molecular beams, one of them RPBE), the mean absolute error was 0.41 eV (46% of the mean size) in rev-vdW-DF2, 0.50 (55%) in r²SCAN+rVV10, 0.35 (39%) in optB88-vdW and 0.16 (18%) in RPBE. On average rev-vdW-DF2 put the 7 from the gas 0.56 eV (77%) too low, the 5 splittings on the surface 0.29 eV (31%) too low and the 3 recombinations 0.28 eV (22%) too high. In rev-vdW-DF2, 29 differences between them of over 0.2 eV (0.87 on average) were 58% off, and 86% had the right sign. So rev-vdW-DF2 missed our pass mark (0.2 eV and 25%, with differences under 50% off and 85% right in sign). RPBE met it. Trends between faces are barely tested. No measured case had a halogen, a precursor or a large ligand, or was on Mo or a silicide.", "A random 162 steps were searched again on PET-MAD alone, about three times as hard and from another seed. In rev-vdW-DF2 its top was over 0.1 eV lower (about 14% of a typical barrier) in 24, and that much higher in 11. Only 10 of the lower ones were converged saddles that lead to the products, and those were at most 0.5 eV lower.", "As a test of the program alone, VASP made r²SCAN+rVV10 single points on the same structures for 1099 steps of smaller fragments without spin. Its barriers differed from our DFT code's by a mean 0.004 eV (0.6% of their mean size), and by at most 0.03."], "outcome": "The top is a saddle that was converged on DFT's forces, with a negative curvature along its mode. DFT relaxations from its two sides gave the structures before and after it. Those could stop at 0.05 eV/Å, so either may be a shelf and no true minimum.", "top_above_the_reactants_eV": {"rev-vdW-DF2": 0.36, "r²SCAN+rVV10": 0.43, "optB88-vdW": 0.34, "RPBE": 0.26, "range": "0.17 eV, 49% of their mean size (0.09 eV without RPBE)"}, "reaction_energy_eV": {"rev-vdW-DF2": -0.89, "r²SCAN+rVV10": -0.95, "optB88-vdW": -0.99, "RPBE": -1.11, "range": "0.22 eV, 22% of their mean size (0.10 eV without RPBE)", "signs": "agree"}, "rates": {"about": "By transition-state theory, at kT/h over the highest in free energy of the top and the two sides, with no tunnelling, diffusion or count of equivalent paths. Where two fragments meet, a constant is per site, and is to be multiplied by both coverages. The adsorbate's atoms vibrate harmonically on a rigid slab, with imaginary modes and those under 50 cm⁻¹ raised to that, which understates the entropy of what is loosely bound.", "°C": [200, 300, 400], "forward": {"rev-vdW-DF2_zero_point_change_to_the_top_eV": -0.05, "rev-vdW-DF2_prefactor_over_the_top_at_300_°C_per_s": "2.4e+13", "log10_rate_constant_per_s": {"rev-vdW-DF2": [10.0, 10.6, 11.1], "r²SCAN+rVV10": [9.3, 10.1, 10.6], "optB88-vdW": [10.2, 10.8, 11.3], "RPBE": [11.1, 11.6, 11.9], "range": [1.8, 1.5, 1.3], "range_without_RPBE": [0.9, 0.7, 0.7]}}, "backward": {"rev-vdW-DF2_zero_point_change_to_the_top_eV": -0.03, "rev-vdW-DF2_prefactor_over_the_top_at_300_°C_per_s": "3.7e+12", "log10_rate_constant_per_s": {"rev-vdW-DF2": [-0.4, 1.9, 3.5], "r²SCAN+rVV10": [-1.8, 0.7, 2.5], "optB88-vdW": [-1.3, 1.1, 2.9], "RPBE": [-1.6, 0.9, 2.6], "range": [1.4, 1.2, 1.0], "range_without_RPBE": [1.4, 1.2, 1.0]}}}, "in_rev-vdW-DF2": {"apart": {"CHCO*": "C to 3 Ru (×2); O to 1 Ru", "CH*": "C to 3 Ru", "CO*": "C to 1 Ru"}, "along_the_path": {"before": {"eV_against_the_top_on_the_structures_mesh": -0.24, "parting_C1–C3_Å": 1.42, "bonded": "C to 3 Ru (×2); O to 1 Ru"}, "top": {"eV_against_the_top_on_the_structures_mesh": 0.0, "parting_C1–C3_Å": 1.74, "bonded": "C to 3 Ru (×2)"}, "after": {"eV_against_the_top_on_the_structures_mesh": -1.21, "parting_C1–C3_Å": 3.38, "bonded": "C to 3 Ru; C to 1 Ru"}}, "at_the_top": {"bonds_to_the_slab_Å": {"C1–Ru(s)": [2.06, 2.08, 2.09], "C3–Ru(s)": [2.1, 2.25, 2.31]}, "own_bonds_Å": {"C1–H2": 1.1, "C1–C3": 1.74, "C3–O4": 1.21}, "bader_charge_e": -0.8, "bader_charges_e": {"C1": -0.53, "H2": 0.11, "C3": 0.67, "O4": -1.04}, "work_function_eV": {"clean": 5.3, "with_it": 5.5}, "d_band_centre_of_the_bonded_atoms_when_clean_eV": -1.46, "largest_move_of_a_slab_atom_Å": 0.14, "wavenumbers_cm-1": "326i 35 189 243 288 376 438 561 729 922 1617 2985", "structure_Å": "C1 0.00 0.00 1.35; H2 0.00 0.38 2.38; C3 -0.05 -1.71 1.63; O4 -0.04 -2.11 2.77; Ru(s) -1.45 -0.83 0.10; Ru(s) 1.44 -0.83 0.10; Ru(s) -0.01 1.61 0.06; Ru(s) 0.00 -3.13 0.07"}}, "run_times": ["a search for a fragment's poses with the learned potential PET-MAD (68 atoms): 109 s on 16 vCPUs (AMD EPYC).", "a search for a step's saddles with the learned potential PET-MAD (68 atoms): 265 s on 16 vCPUs (AMD EPYC).", "rev-vdW-DF2 search for a saddle and its ends in our DFT code, with the learned potential PET-MAD choosing the steps, 2 runs (68 atoms): 398 to 420 s each on 16 vCPUs (AMD EPYC).", "rev-vdW-DF2 relaxation of a slab in our DFT code (64 atoms): 29 s on 16 vCPUs (AMD EPYC).", "rev-vdW-DF2 single point on a slab in our DFT code, with a search for lower electronic states, 3 runs (64 to 68 atoms): 16 to 310 s each on 16 vCPUs (AMD EPYC).", "r²SCAN+rVV10 single point on a slab in our DFT code, with a search for lower electronic states, 2 runs (64 to 68 atoms): 112 to 130 s each on 16 vCPUs (AMD EPYC).", "optB88-vdW single point on a slab in our DFT code, with a search for lower electronic states, 2 runs (64 to 68 atoms): 32 to 40 s each on 16 vCPUs (AMD EPYC).", "RPBE single point on a slab in our DFT code, with a search for lower electronic states, 2 runs (64 to 68 atoms): 24 to 34 s each on 16 vCPUs (AMD EPYC).", "searches for saddles and their ends with a learned potential, and not DFT (68 atoms): 15 s on one shared H100.", "rev-vdW-DF2 force constants of an adsorbate by finite differences in our DFT code (68 atoms): 339 s on 16 vCPUs (AMD EPYC)."]}